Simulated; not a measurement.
{"formula": "AgPdV2S4", "space_group": "P-3m1", "property": "Bader charges", "method": {"name": "r²SCAN, with Bader's analysis of the density", "program": "our DFT code", "known_error": "In our tests on over 100 crystals, our DFT code's and VASP's mean charges of an element differed by 0.01 e in the median, and by about 0.3 e at most, in perchlorates, where our DFT code's match a calculation with all the electrons."}, "notes": ["Sites are numbered by element in the order of the structure's list, and are given only where an element's atoms differ by 0.05 e or more.", "A Bader charge is not an oxidation state: in a salt it's usually smaller, and in an alloy it also counts how the atoms share the space.", "Our own script averages the atoms' charges, and gives any maximum of the density on a bond between two like atoms of a non-metal or metalloid to those atoms.", "Electrons between the atoms, as in an electride, count as an atom's unless the density has a maximum there.", "The remaining notes are on the crystal's structure and ground state.", "Without a U, r²SCAN can turn an insulating sulfide or selenide with moments into a metal, as r²SCAN did GaV₄S₈ in our tests, though most such metals had no gap in HSE06 either.", "r²SCAN can give a metal moments that are too large, or that the real one lacks, and can choose the wrong order."], "caution": "The crystal's structure or ground state is in some doubt; see the notes after the results.", "structure": {"cell": {"a": 3.185, "c": 15.158}, "sites": [["Ag", "1a", 0, 0, 0], ["Pd", "1b", 0, 0, 0.5], ["V", "2d", "1/3", "2/3", 0.2538], ["S", "2c", 0, 0, 0.1586], ["S", "2c", 0, 0, 0.3493]], "relaxed_in": "r²SCAN", "starting_structure": "a calculated one from the Open Quantum Materials Database"}, "values": {"mean_charges_e": {"Ag": 0.3, "Pd": 0.18, "V": 1.42, "S": -0.83}, "charges_of_unlike_sites_e": {"S1": -0.86, "S2": -0.8}, "mean_basin_volumes_Å3": {"Ag": 20.6, "Pd": 20.1, "V": 9.0, "S": 18.6}}, "ground_state": {"method": "r²SCAN", "program": "our DFT code", "energy_above_hull_meV_per_atom": 78, "magnetic_order": "antiferromagnetic", "kind_of_order_is_decided_in_this_method": false}, "notes_on_the_results": {"notes": ["The remaining notes are on the crystal's structure and ground state.", "The magnetic order is undecided, since the lowest states are too close to rank with confidence.", "In its magnetic order, a distortion shifts atoms by up to 0.02 Å, which is averaged out in the structure that is given."]}, "run_times": {"this_property": ["Our DFT code, r²SCAN single point with Bader charges (16 atoms, 512 k-points, spin-polarised): 2.5 min on 16 vCPUs (AMD EPYC)."]}}